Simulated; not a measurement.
{"formula": "Pt", "space_group": "Fm-3m", "property": "dilute substitutional solute", "of": {"solute": "Ag"}, "method": {"name": "r²SCAN supercell, relaxed in a fixed cell and corrected for its strain", "program": "dft", "known_error": "In pure non-magnetic metals, plain r²SCAN missed 22 measured heats of solution by 0.13 eV on average and up to 0.5, 32 changes of volume by 0.6 Å³ and up to 3.8, with transition metals' the worst, and 18 bindings with a vacancy by 0.07 eV and up to 0.2, and all three heats at saturation were 0.3 to 0.7 eV too high."}, "notes": ["One atom of Ag took the place of one of Pt in a supercell of 48 atoms that repeats every 9.7 Å, and the atoms were relaxed in the fixed cell.", "No site between the atoms was calculated. Each relaxation kept its starting symmetry, so a lower form with less would have been missed. Zero-point motion and the entropy of vibrations are left out.", "The values leave out spin–orbit coupling."], "caution": "The crystal's structure or ground state is in some doubt; see the notes after the results.", "structure": {"cell": {"a": 3.94}, "sites": [["Pt", "4a", 0, 0, 0]], "relaxed_in": "r²SCAN", "starting_structure": "a measured one from the Crystallography Open Database"}, "values": {"replaces": "Pt", "heat_of_solution_from_its_element_eV": 0.07, "heat_of_solution_at_saturation_eV": 0.23, "change_of_volume_Å3_per_solute_atom": 1.2, "strongest_binding_with_a_neighbouring_vacancy_eV": -0.07}, "ground_state": {"method": "r²SCAN", "program": "dft", "energy_above_hull_meV_per_atom": 0, "magnetic_order": "none"}, "notes_on_the_results": {"notes": ["Its heat of solution is 0.07 eV, counted from fcc Ag (space group Fm-3m). At saturation the heat is 0.23 eV, with a chemical potential, counted from the element at 0 K, of −0.16 eV for Ag, in equilibrium with solid PtAg from the Materials Project. The higher that is, the less dissolves.", "Relaxing moves the nearest atoms: 12 Pt by 0.01 Å outwards on average. By the cell's stress and the host's bulk modulus, each atom of Ag would swell the crystal by 1.2 Å³, or 8% of a mean atom's volume. The Ag has next to no moment.", "Its binding energy with a vacancy of Pt at 2.79 Å is −0.07 eV, so they repel. There the Ag moves 0.13 Å towards the empty site. That is counted from the solute and the vacancy in cells of their own, with every cell corrected for its strain.", "The remaining notes are on the crystal's structure and ground state.", "Learned potentials relaxed some other structures of this formula and put them higher, and DFT didn't calculate them, so one may still be lower."]}, "run_times": {"this_property": ["Choice of a supercell: 4 s on 16 vCPUs (AMD EPYC).", "r²SCAN single point, 3 runs (1 atom, 10,080 k-points): 39 to 46 s each on 4 vCPUs (AMD EPYC), summing to 2.1 min.", "r²SCAN single point, 7 runs: from 70 s (47 atoms, 3×3×3 k-mesh, spin-polarised) to 6.1 min (47 atoms, 210 k-points) on 16 vCPUs, summing to 21 min.", "r²SCAN relaxation in a fixed cell, 6 runs (3×3×3 k-mesh): from 29 s to 1.7 min (both of those: 48 atoms, 4 steps) on 16 vCPUs, summing to 5.5 min.", "Together these used 7.2 vCPU-hours.", "Its runs, timed or not, include those on the perfect crystal, but not any shared ones behind its elements' energies and its competing phases."]}}